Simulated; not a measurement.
{"formula": "KTl2CrBr6", "space_group": "R-3", "property": "refractive index and optical absorption", "method": {"name": "r²SCAN+U+rVV10 by independent particles, moved to HSE06's gap, without excitons, local fields, phonons or spin–orbit coupling", "program": "dft", "known_error": "We have no test on magnets, and in our tests on 54 other crystals with direct gaps over 1.2 eV, it missed the refractive index measured below the gap by 3% on average."}, "notes": ["In a magnet one shift for all transitions is crude, and those within an ion's own shell, which colour many such crystals, are missing. If p, d or f levels of Tl form a band edge, spin–orbit coupling mixes them, which can brighten a weak or forbidden transition, though not one that parity forbids.", "The onsets share the error of HSE06's gap. In our tests on 44 magnetic insulators of 3d metals, HSE06 missed the measured gap, mostly an edge of absorption, by 0.7 eV on average, and was usually too wide.", "Coordinates of k are in the reciprocal axes of the conventional cell.", "The remaining notes are on the crystal's structure and ground state.", "In our tests on five chlorides and bromides, the gap in r²SCAN with a U was up to 1.5 eV too narrow.", "r²SCAN+U+rVV10 can choose the wrong magnetic order, or give one to a crystal that really has none."], "caution": "The crystal's structure or ground state is in some doubt; see the notes after the results.", "values": {"refractive_index_at_long_wavelengths": 2.02, "electronic_permittivity": 4.07, "refractive_index_at_589_nm": 2.11, "birefringence_at_long_wavelengths": 0.0, "birefringence_at_589_nm": 0.002, "abbe_number": 13, "onset_of_direct_absorption_at_1_per_μm_eV": 3.04, "onset_above_band_gap_eV": 0.42, "onset_of_direct_absorption_at_10_per_μm_eV": 3.56, "direct_absorption_at_589_nm_per_μm": 0, "efficiency_of_an_ideal_solar_cell_0.5_μm_thick_by_direct_absorption_percent": 4.1}, "structure": {"cell": {"a": 8.085, "c": 16.987}, "sites": [["K", "3a", 0, 0, 0], ["Tl", "6c", 0, 0, 0.2594], ["Cr", "3b", 0, 0, 0.5], ["Br", "18f", 0.0475, 0.2752, 0.5852]], "relaxed_in": "r²SCAN+U+rVV10 (U = 1 eV on Cr)", "starting_structure": "a calculated one from the Alexandria database"}, "ground_state": {"method": "r²SCAN+U+rVV10", "program": "dft", "energy_above_hull_meV_per_atom": 33, "magnetic_order": "ferromagnetic"}, "notes_on_the_results": {"notes": ["Every transition is moved up by 0.84 eV, which makes the least direct gap 2.82 eV, as in HSE06. The band gap in HSE06 is 2.62 eV, and without phonons nothing is absorbed between the two.", "The transition across r²SCAN+U+rVV10's least direct gap, at the zone-boundary point k = (0, 0, 1.5), is forbidden or nearly so: its Kane energy 2|p|²/m is under 0.01 eV. The first transition at that point whose mean Kane energy is 1 eV or more lies 1.74 eV higher.", "The polarisations' onsets lie close together: their spread, from where one reaches 1 per μm to where all do, is 0.05 eV.", "Up to 10 eV, the mean ε₂, smoothed by 0.1 eV, has peaks of 1.8 at 3.7 eV, 5.4 at 5.5 eV, 6.0 at 6.8 eV and 2.8 at 8.9 eV.", "Sunlight (AM1.5G) offers 4.9 mA/cm² above the band gap of 2.62 eV, of which a film 500 nm thick on a mirror, with no reflection at its front, absorbs 1.9 by direct transitions. With only the radiative loss of a perfect absorber with that gap, a film's efficiency would be 4.1%.", "The remaining notes are on the crystal's structure and ground state.", "The crystal's relaxation moved far from the starting structure.", "The crystal's relaxation began in space group R3 with 10 atoms in the primitive cell, and ended within 0.03 Å of the higher symmetry of space group R-3.", "The spins lie 7.3 Å or more apart and hardly couple, so they would be paramagnetic at all but the lowest temperatures."]}, "run_times": {"this_property": ["HSE06 single point with band energies (10 atoms, 3×3×3 k-mesh, bands at 3 k-points, spin-polarised): 48 s on 16 vCPUs (Intel Xeon).", "r²SCAN+U+rVV10 single point with independent-particle optics (10 atoms, 256 k-points, 108 bands, k·p interpolation between the k-points, spin-polarised): 2.5 min on 16 vCPUs (Intel Xeon).", "r²SCAN+U+rVV10 single point with independent-particle optics (10 atoms, 256 k-points, 1 k-point for the optics, 25 empty bands, spin-polarised): 84 s on 16 vCPUs (Intel Xeon).", "Together these used 76 vCPU-minutes."]}}